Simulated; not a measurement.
{"formula": "BaLaMg2In2", "space_group": "P-3m1", "property": "plasma frequency and Fermi velocity", "method": {"name": "r²SCAN", "program": "The DFT code and BoltzTraP2 26.3.1", "known_error": "In our tests on 28 metals, its plasma frequencies missed the measured ones by 13% in the median and were mostly too high, most of all in the magnets Fe and FeSn, at 1.7 and 2.6 times the measured."}, "notes": ["BoltzTraP2 interpolated the bands from 357 irreducible k-points. The sums over the Fermi surface are at 300 K, without spin–orbit coupling. The plasma frequency is Drude's, unscreened. All electrons are taken to have one mean free path λ, which isn't calculated. Correlations that make electrons heavier are left out."], "values": {"plasma_frequency_eV": 2.48, "rms_fermi_velocity_1e5_m_per_s": 4.41, "resistivity_times_mean_free_path_1e-16_ohm_m2": 36.6, "lowest_plasma_frequency_eV": 1.41, "highest_plasma_frequency_eV": 2.87, "resistivity_times_mean_free_path_along_best_axis_1e-16_ohm_m2": 27.6, "resistivity_times_mean_free_path_along_worst_axis_1e-16_ohm_m2": 105}, "structure": {"cell": {"a": 5.135, "c": 8.465}, "sites": [["Ba", "1a", 0, 0, 0], ["La", "1b", 0, 0, 0.5], ["Mg", "2d", "1/3", "2/3", 0.3102], ["In", "2d", "1/3", "2/3", 0.7036]], "relaxed_in": "r²SCAN", "starting_structure": "a calculated one from the Alexandria database"}, "ground_state": {"method": "r²SCAN", "program": "dft", "energy_above_hull_meV_per_atom": 6, "magnetic_order": "none"}, "notes_on_the_results": {"notes": ["The plasma frequency is 2.87 eV in the ab plane and 1.41 along c, with a root mean square of 2.48. On their own k-mesh, these sums have 0.39 states per eV and atom at the Fermi level.", "The resistivity times λ is 27.6 × 10⁻¹⁶ Ω m² in the ab plane and 105 along c, with a harmonic mean of 36.6."]}, "run_times": {"this_property": ["r²SCAN single point with band energies, 2 runs (6 atoms, 288 k-points): 13 s (bands at 54 k-points) and 21 s (bands at 147 k-points) on 4 vCPUs (AMD EPYC).", "r²SCAN single point with band energies, 3 runs (6 atoms, 288 k-points): from 9 s (bands at 357 k-points) to 12 s (bands at 320 k-points) on 16 vCPUs (AMD EPYC), summing to 33 s.", "BoltzTraP2, band interpolation and Boltzmann transport, 3 runs (6 atoms, 4 bands): from 4 s (54 irreducible k-points) to 5 s (357 irreducible k-points) on 4 vCPUs (AMD EPYC), summing to 14 s.", "Together these used 12 vCPU-minutes."]}}